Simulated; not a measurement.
{"material": "amorphous SiO₂/largely crystalline HfO₂ with an oxide layer of 75% Ti and 25% Te", "family": "dipole layers between amorphous silica and largely crystalline hafnia", "design": {"dopant": "Ti", "codopant": "Te", "share": 25}, "added_cations_1e14_per_cm2": {"Te": 1.81, "Ti": 5.44}, "method": "Learned potentials made this structure. NEP89 quenched the two films, and PET-MAD relaxed them, and then, with every mass set to 25 u, melted the middle of the stack at 5000 K, held it at 3200 K for 4.5 ps, cooled it to 1400 K in 9 ps and then to 100 K, and relaxed it. r²SCAN at 500 eV (PAW, Γ point, dipole correction) then relaxed it for up to 12 steps, towards 0.12 eV/Å. Atoms tagged 0 stayed where the potentials put them, and those tagged 2 moved as one body. The undoped stacks' and crystalline oxides' values were calculated beforehand in the DFT code, with the same PAW files. A threshold shift is the vacuum step of a blank, which is the same stack with a layer of HfO₂, less this stack's.", "check_against_measurements": "This method missed its check: for six elements, differences between mean shifts were 0.32 V off, where 0.25 was allowed and predicting no change gives 0.44. That supports a large change's direction, and not its size. The other quantities are unchecked. No measured shift was compared for Te. Measured with Ti alone, in other stacks: about +0.25 V for 1 nm of its oxide (Maeng et al., Applied Physics Letters 96, 082905, 2010).", "limits": "There is no silicon channel, gate metal or fixed charge, and the layer was put at the interface by hand. The potentials have no explicit long-range electrostatics. PET-MAD's energies favour large dipoles more than r²SCAN's do, so it probably exaggerates differences between layers. The slab's free faces can set its gap. The melt's height is fixed by an assumed volume for each oxide, which the added thickness mostly repeats.", "note": "This is one small glass. Its step scatters from glass to glass by 0.6 to 1.2 V, depending on the layer, so only the mean of many is a prediction. A state's shares are as the DFT code divides it among the atoms, and another division would give other shares.", "zero_of_the_shifts": "The blank only adds HfO₂ to HfO₂, which should shift nothing, yet its vacuum step lies 0.26 ± 0.05 V from that of the stack with no layer, for an unknown cause. So the zero of these shifts is unsure by about that much, and those from the blank were mostly more negative than the measured ones.", "threshold_shift_of_all_cells_V": {"mean": -0.373, "standard_error": 0.063, "cells": 126, "mean_from_the_stack_with_no_layer": -0.104}, "r2SCAN": {"vacuum_step_hafnia_less_silica_eV": -1.365, "slab_gap_eV": 3.426, "highest_filled_state_shares": {"Si": 0.0, "O": 0.94, "Hf": 0.06, "Te": 0.0, "Ti": 0.0}, "lowest_empty_state_shares": {"Si": 0.01, "O": 0.2, "Hf": 0.02, "Te": 0.01, "Ti": 0.77}, "threshold_shift_V": -0.24, "largest_force_left_eV_per_angstrom": 0.113, "dopants": {"Te": {"effective_coordination_number": 3.35, "oxygen_bond_angstrom": 1.919, "share_of_its_oxygens_on_Si": 0.71, "share_of_its_oxygens_on_Hf": 0.14}, "Ti": {"effective_coordination_number": 4.19, "oxygen_bond_angstrom": 1.86, "share_of_its_oxygens_on_Si": 0.38, "share_of_its_oxygens_on_Hf": 0.43}}, "Si_O_Si_bridges": 41, "oxygens_on_one_Si": 14, "O_O_bonds": 0}, "structure_from_the_learned_potentials": {"cell_angstrom": [10.5, 10.5, 30.0], "elements": "Si Si O O Si O O Si O Si Si Si O O O O Si Si O O O O Si O O O O O Si O Si O O O O O Si O Si O Si O O O O O O O O O Si O Si Si Si Si O Si O O O O O Si Si O O O O O O Si O Hf O Hf O O O O O O O O O Hf O Hf Hf O O O O O O Hf Hf O Hf Hf O O O O O O Hf Hf O Hf Hf Hf O O Hf O Hf O O Hf O Hf O O Hf Hf O Hf O O O O O O Hf O O O O Hf O Hf O O O O Te Ti Ti Ti O O Ti O O O O Ti O Ti O O O Te O O O O", "tags": "011000010001101000101101010110100101011010111000000101110001111011010101222121111121211212211212111121122221112122212222222212112221112211221111111111111111111111111111", "positions_angstrom": [[4.136, 7.156, 6.661], [8.343, 9.129, 16.021], [7.585, 3.379, 11.511], [8.192, 3.64, 8.979], [0.783, 10.255, 6.313], [3.46, 0.611, 9.345], [5.888, 6.121, 8.88], [7.081, 8.588, 13.127], [10.328, 5.417, 8.258], [1.398, 2.364, 6.806], [1.23, 7.497, 6.232], [4.779, 1.695, 15.999], [7.54, 8.609, 14.669], [1.045, 3.868, 6.382], [2.871, 2.789, 10.451], [9.166, 0.664, 9.178], [3.33, 0.616, 7.738], [4.938, 7.411, 9.276], [7.812, 10.492, 16.782], [4.761, 0.127, 7.198], [2.728, 8.271, 12.119], [4.522, 9.155, 18.745], [5.347, 4.935, 7.857], [2.97, 0.823, 12.141], [4.253, 4.158, 8.767], [4.212, 1.075, 14.605], [7.31, 9.97, 7.414], [1.436, 6.643, 10.174], [9.258, 6.966, 11.356], [4.71, 5.647, 6.542], [8.732, 3.873, 10.491], [0.608, 2.029, 8.187], [0.932, 1.259, 5.677], [1.036, 0.789, 10.429], [3.703, 7.352, 8.22], [6.344, 2.186, 15.992], [5.804, 9.42, 7.482], [5.004, 4.109, 11.296], [1.66, 7.038, 11.753], [8.168, 1.87, 7.032], [10.429, 1.607, 9.597], [9.794, 10.191, 6.909], [6.099, 4.187, 13.582], [9.573, 5.592, 15.71], [4.595, 7.269, 10.81], [0.265, 6.257, 5.789], [1.03, 7.616, 7.861], [5.348, 8.243, 6.414], [2.071, 10.156, 7.331], [5.714, 8.797, 8.986], [7.937, 3.423, 7.406], [9.997, 2.857, 10.537], [8.584, 0.428, 7.656], [2.591, 1.197, 10.617], [4.387, 3.242, 10.07], [4.359, 8.407, 11.939], [6.418, 3.913, 7.229], [10.377, 4.962, 6.696], [2.784, 7.264, 5.804], [7.971, 7.551, 12.158], [4.788, 9.871, 11.33], [9.116, 5.346, 11.08], [3.843, 2.939, 16.515], [0.256, 6.779, 9.026], [6.114, 3.366, 12.198], [0.739, 4.002, 14.278], [2.973, 2.084, 7.108], [9.503, 7.49, 9.806], [0.846, 8.879, 5.462], [5.45, 2.027, 9.862], [8.918, 4.305, 6.451], [2.971, 1.477, 13.627], [3.508, 0.254, 24.474], [10.128, 7.252, 23.011], [5.994, 2.003, 22.711], [8.307, 5.557, 20.42], [5.992, 5.502, 22.718], [2.049, 3.839, 20.623], [9.954, 8.987, 18.999], [8.255, 7.867, 17.036], [5.494, 8.117, 13.08], [9.66, 5.71, 18.825], [0.743, 9.0, 22.718], [7.041, 2.061, 18.6], [0.74, 5.503, 22.724], [0.649, 7.249, 19.282], [9.756, 1.761, 15.928], [2.215, 2.003, 24.103], [5.628, 0.333, 19.013], [8.756, 3.751, 24.479], [8.717, 2.008, 22.515], [2.259, 5.783, 12.553], [9.845, 0.312, 20.884], [3.47, 2.01, 22.519], [6.999, 5.318, 18.745], [10.128, 3.752, 23.008], [3.104, 2.018, 20.473], [2.033, 7.21, 20.706], [0.586, 3.725, 19.123], [8.472, 1.952, 20.342], [5.993, 9.001, 22.715], [1.991, 8.794, 18.747], [4.176, 4.861, 18.528], [3.468, 9.0, 22.522], [3.506, 3.752, 24.477], [8.714, 5.501, 22.522], [2.214, 5.501, 24.107], [3.369, 8.853, 20.414], [1.771, 5.551, 18.743], [8.54, 8.929, 20.456], [2.214, 9.001, 24.106], [0.659, 0.24, 19.151], [8.757, 0.255, 24.469], [8.755, 7.252, 24.481], [7.463, 9.001, 24.103], [9.904, 7.199, 20.908], [10.131, 0.253, 23.002], [6.315, 3.751, 24.528], [3.465, 5.501, 22.521], [7.465, 2.003, 24.099], [3.505, 7.251, 24.476], [4.881, 0.253, 23.004], [6.318, 0.254, 24.528], [1.065, 3.751, 24.534], [3.27, 5.53, 20.356], [7.463, 5.501, 24.106], [7.355, 0.056, 20.105], [5.813, 3.739, 19.223], [1.068, 0.253, 24.529], [1.065, 7.254, 24.538], [6.315, 7.253, 24.531], [5.838, 1.765, 12.451], [4.653, 0.192, 20.843], [1.065, 3.8, 17.041], [4.877, 3.752, 23.003], [8.717, 8.998, 22.52], [4.622, 3.882, 20.889], [4.52, 7.18, 20.855], [0.743, 2.004, 22.715], [4.878, 7.25, 23.005], [2.121, 0.156, 20.547], [8.215, 5.883, 17.203], [7.288, 3.676, 20.648], [1.734, 2.056, 18.985], [7.423, 7.346, 20.392], [8.642, 3.684, 17.144], [6.299, 0.523, 11.053], [7.95, 1.954, 16.836], [3.159, 9.574, 17.267], [2.91, 4.411, 17.079], [0.101, 7.338, 12.218], [7.27, 10.051, 12.495], [2.34, 4.62, 13.932], [4.564, 2.047, 19.11], [4.674, 0.444, 17.052], [6.814, 5.476, 15.802], [9.859, 9.479, 15.486], [0.439, 0.429, 15.615], [3.14, 8.562, 16.018], [10.085, 3.819, 15.714], [1.596, 0.958, 14.322], [9.803, 3.728, 20.75], [1.438, 0.171, 17.131], [7.694, 5.1, 14.189], [2.941, 5.313, 15.573], [8.565, 3.471, 14.48], [9.767, 1.862, 18.822], [3.134, 3.08, 13.457]]}, "structure_after_r2SCAN": {"cell_angstrom": [10.5, 10.5, 30.0], "elements": "Si Si O O Si O O Si O Si Si Si O O O O Si Si O O O O Si O O O O O Si O Si O O O O O Si O Si O Si O O O O O O O O O Si O Si Si Si Si O Si O O O O O Si Si O O O O O O Si O Hf O Hf O O O O O O O O O Hf O Hf Hf O O O O O O Hf Hf O Hf Hf O O O O O O Hf Hf O Hf Hf Hf O O Hf O Hf O O Hf O Hf O O Hf Hf O Hf O O O O O O Hf O O O O Hf O Hf O O O O Te Ti Ti Ti O O Ti O O O O Ti O Ti O O O Te O O O O", "tags": "011000010001101000101101010110100101011010111000000101110001111011010101222121111121211212211212111121122221112122212222222212112221112211221111111111111111111111111111", "positions_angstrom": [[4.136, 7.156, 6.661], [8.308, 8.737, 16.047], [7.581, 3.285, 11.51], [8.192, 3.64, 8.979], [0.783, 10.255, 6.313], [3.46, 0.611, 9.345], [5.888, 6.121, 8.88], [7.016, 8.429, 13.143], [10.328, 5.417, 8.258], [1.398, 2.364, 6.806], [1.23, 7.497, 6.232], [4.706, 1.265, 16.018], [7.487, 8.325, 14.679], [1.045, 3.868, 6.382], [2.863, 2.758, 10.463], [9.166, 0.664, 9.178], [3.33, 0.616, 7.738], [4.938, 7.411, 9.276], [7.763, 10.067, 16.841], [4.761, 0.127, 7.198], [2.688, 8.11, 12.183], [4.499, 8.666, 18.743], [5.347, 4.935, 7.857], [2.911, 0.726, 12.126], [4.253, 4.158, 8.767], [4.153, 0.739, 14.58], [7.31, 9.97, 7.414], [1.409, 6.582, 10.199], [9.222, 6.899, 11.35], [4.71, 5.647, 6.542], [8.719, 3.817, 10.496], [0.608, 2.029, 8.187], [0.932, 1.259, 5.677], [1.025, 0.743, 10.402], [3.703, 7.352, 8.22], [6.269, 1.764, 16.027], [5.804, 9.42, 7.482], [4.994, 4.049, 11.313], [1.604, 6.896, 11.804], [8.168, 1.87, 7.032], [10.433, 1.593, 9.591], [9.794, 10.191, 6.909], [6.112, 4.032, 13.588], [9.595, 5.171, 15.867], [4.562, 7.218, 10.792], [0.265, 6.257, 5.789], [1.03, 7.616, 7.861], [5.348, 8.243, 6.414], [2.071, 10.156, 7.331], [5.714, 8.797, 8.986], [7.937, 3.423, 7.406], [10.005, 2.831, 10.544], [8.584, 0.428, 7.656], [2.572, 1.168, 10.614], [4.381, 3.207, 10.061], [4.302, 8.294, 11.968], [6.418, 3.913, 7.229], [10.377, 4.962, 6.696], [2.784, 7.264, 5.804], [7.912, 7.452, 12.132], [4.724, 9.768, 11.373], [9.082, 5.288, 11.074], [3.768, 2.491, 16.556], [0.256, 6.779, 9.026], [6.1, 3.258, 12.177], [0.681, 3.694, 14.306], [2.973, 2.084, 7.108], [9.492, 7.463, 9.816], [0.846, 8.879, 5.462], [5.446, 1.982, 9.897], [8.918, 4.305, 6.451], [2.907, 1.253, 13.66], [3.475, -0.286, 24.516], [10.095, 6.711, 23.052], [5.961, 1.462, 22.752], [8.288, 5.026, 20.468], [5.959, 4.961, 22.759], [2.025, 3.317, 20.668], [9.936, 8.462, 19.034], [8.228, 7.444, 17.025], [5.43, 7.973, 13.098], [9.632, 5.215, 18.871], [0.71, 8.46, 22.76], [7.019, 1.574, 18.631], [0.707, 4.962, 22.765], [0.632, 6.736, 19.322], [9.711, 1.336, 15.954], [2.182, 1.462, 24.144], [5.61, -0.18, 19.017], [8.724, 3.21, 24.521], [8.684, 1.467, 22.556], [2.129, 5.618, 12.629], [9.825, -0.219, 20.921], [3.437, 1.469, 22.56], [6.977, 4.805, 18.803], [10.095, 3.212, 23.049], [3.098, 1.494, 20.513], [2.016, 6.701, 20.733], [0.574, 3.186, 19.182], [8.444, 1.424, 20.379], [5.96, 8.461, 22.757], [1.973, 8.296, 18.774], [4.149, 4.355, 18.58], [3.436, 8.46, 22.563], [3.473, 3.211, 24.518], [8.682, 4.961, 22.564], [2.181, 4.96, 24.149], [3.37, 8.333, 20.435], [1.75, 5.028, 18.785], [8.525, 8.408, 20.498], [2.181, 8.46, 24.147], [0.648, -0.286, 19.204], [8.724, -0.286, 24.511], [8.722, 6.711, 24.522], [7.43, 8.46, 24.145], [9.891, 6.677, 20.952], [10.098, -0.288, 23.044], [6.282, 3.21, 24.57], [3.432, 4.961, 22.562], [7.432, 1.462, 24.141], [3.472, 6.711, 24.517], [4.848, -0.288, 23.046], [6.285, -0.287, 24.57], [1.032, 3.21, 24.576], [3.245, 5.01, 20.401], [7.43, 4.96, 24.147], [7.34, -0.467, 20.107], [5.786, 3.23, 19.268], [1.035, -0.288, 24.57], [1.032, 6.714, 24.58], [6.282, 6.712, 24.573], [5.804, 1.664, 12.468], [4.652, -0.347, 20.866], [1.023, 3.294, 17.096], [4.844, 3.211, 23.045], [8.684, 8.458, 22.562], [4.594, 3.349, 20.93], [4.501, 6.651, 20.886], [0.71, 1.463, 22.757], [4.845, 6.709, 23.046], [2.108, -0.376, 20.594], [8.173, 5.469, 17.288], [7.258, 3.141, 20.696], [1.72, 1.527, 19.045], [7.417, 6.825, 20.415], [8.603, 3.219, 17.187], [6.249, 0.397, 11.12], [7.88, 1.528, 16.872], [3.108, 9.1, 17.291], [2.847, 3.965, 17.14], [0.049, 7.241, 12.244], [7.183, 9.931, 12.58], [2.252, 4.397, 13.992], [4.552, 1.526, 19.144], [4.599, -0.013, 17.04], [6.831, 5.105, 15.844], [9.825, 9.087, 15.514], [0.417, 0.034, 15.638], [3.085, 8.108, 16.018], [10.056, 3.395, 15.756], [1.544, 0.683, 14.347], [9.777, 3.206, 20.789], [1.387, -0.296, 17.159], [7.73, 4.808, 14.238], [2.853, 4.955, 15.682], [8.533, 3.147, 14.5], [9.75, 1.342, 18.871], [3.096, 2.864, 13.568]]}, "run_times": ["melt and quench of 2 cells with the learned potential PET-MAD, 64 runs (168 atoms): 2,744 to 5,994 s each on 4 vCPUs (AMD EPYC, Intel Xeon).", "r²SCAN relaxation, 128 runs (168 atoms): 97 to 1,153 s each on 16 vCPUs (AMD EPYC, Intel Xeon).", "HSE06 single point, 4 runs (168 atoms): 422 to 689 s each on 16 vCPUs (AMD EPYC, Intel Xeon)."]}